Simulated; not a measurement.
{"series": "Core levels after adsorption of SiMe3(NC4H8) on the metals, nitrides and oxides that meet in selective deposition", "what_changes": "the surface", "about": "These values are gathered from the members' own records, and the series may have further members that aren't given here. A pair of members is compared in the methods that have both. The methods disagree on it if two put it in opposite orders, each by more than any stated margin, and it's otherwise too close to tell if one is within that margin. Signs are counted likewise. A percentage is null where the mean size is within the margin. Agreement between methods doesn't show that they're right.", "quantities": [{"quantity": "Si 2p3/2 binding energy from the Fermi level, in eV", "methods_and_checks": ["Plane-wave PAW DFT in VASP 6.6.1, as the difference of total energies with and without a core hole, corrected on a surface for the hole's periodic images. Each functional takes the same structure, which r²SCAN+rVV10 in our DFT code relaxed, mostly from a learned potential's proposal. Each element's binding energies are tied to one measured line, so the functionals' agreement on their size shows little, and it's their changes between members that test them. The runs have a frozen core, and on our test molecules r²SCAN's 2p shifts of Al, Si, P and S were on average 6 to 7% larger than all-electron PySCF's, by up to 0.6 eV, and some metals' were off by as large a share or more. A small shift whose initial- and final-state parts nearly cancel can be off by a larger one. A member with unlike atoms of an element gives the sort that its note names. Unless the quantity names an element, that atom can be of another element from one member to the next, as the one that binds comes first. Outside metals each face has its own zero, its vacuum level, so a change of binding energy between faces includes that of their potentials, and spectra wouldn't show it as it stands. Members can differ in their site and coverage, and their own records have the known errors."], "members": [{"member": "bare Cu(111)", "note": "2p3/2 of Si in SiMe3(NC4H8), bonded to N and 3 C; its sort is unchecked against measurements", "r²SCAN": 100.8, "RPBE": 100.82, "PBEsol": 100.69}, {"member": "bare Ru(0001)", "note": "2p3/2 of Si in SiMe3(NC4H8), bonded to N and 3 C; its own record has a doubt; its sort is unchecked against measurements. With a hole in every cell the work function is under 2 eV, so the species probably draws too many electrons.", "r²SCAN": 101.11, "RPBE": 101.05, "PBEsol": 100.96}, {"member": "Ru(0001), with a quarter layer of O in hcp hollows (2×2)", "note": "2p3/2 of Si in SiMe3(NC4H8), bonded to N and 3 C; its own record has a doubt; its sort is unchecked against measurements. With a hole in every cell the work function is under 2 eV, so the species probably draws too many electrons.", "r²SCAN": 100.52, "RPBE": 100.55, "PBEsol": 100.46}, {"member": "bare W(110)", "note": "2p3/2 of Si in SiMe3(NC4H8), bonded to N and 3 C; its own record has a doubt; its sort is unchecked against measurements. With a hole in every cell the work function is under 2 eV, so the species probably draws too many electrons.", "r²SCAN": 101.26, "RPBE": 101.24, "PBEsol": 101.17}, {"member": "bare TiN(100)", "note": "2p3/2 of Si in SiMe3(NC4H8), bonded to N and 3 C; its own record has a doubt; its sort is unchecked against measurements. With a hole in every cell the work function is under 2 eV, so the species probably draws too many electrons.", "r²SCAN": 102.53, "RPBE": 102.36, "PBEsol": 102.28}], "agreement": {"margin": 0.1, "all methods": {"on_each_member's_sign": {"agree": 5, "disagree": 0}, "on_each_pair's_order": {"agree": 10, "disagree": 0}}, "RPBE against r²SCAN": {"on_each_member's_sign": {"agree": 5, "disagree": 0}, "on_each_pair's_order": {"agree": 10, "disagree": 0}, "mean_difference": -0.04, "mean_absolute_difference_as_percent_of_the_mean_size": 0.1, "mean_absolute_difference_in_changes_between_members_as_percent_of_their_mean_size": 10.7}, "PBEsol against r²SCAN": {"on_each_member's_sign": {"agree": 5, "disagree": 0}, "on_each_pair's_order": {"agree": 10, "disagree": 0}, "mean_difference": -0.132, "mean_absolute_difference_as_percent_of_the_mean_size": 0.1, "mean_absolute_difference_in_changes_between_members_as_percent_of_their_mean_size": 9.8}}}, {"quantity": "shift from free SiMe3(NC4H8)'s Si bonded to N and 3 C, in eV", "methods_and_checks": ["Plane-wave PAW DFT in VASP 6.6.1, as the difference of total energies with and without a core hole, corrected on a surface for the hole's periodic images. Each functional takes the same structure, which r²SCAN+rVV10 in our DFT code relaxed, mostly from a learned potential's proposal. Each element's binding energies are tied to one measured line, so the functionals' agreement on their size shows little, and it's their changes between members that test them. The runs have a frozen core, and on our test molecules r²SCAN's 2p shifts of Al, Si, P and S were on average 6 to 7% larger than all-electron PySCF's, by up to 0.6 eV, and some metals' were off by as large a share or more. A small shift whose initial- and final-state parts nearly cancel can be off by a larger one. A member with unlike atoms of an element gives the sort that its note names. Unless the quantity names an element, that atom can be of another element from one member to the next, as the one that binds comes first. Outside metals each face has its own zero, its vacuum level, so a change of binding energy between faces includes that of their potentials, and spectra wouldn't show it as it stands. Members can differ in their site and coverage, and their own records have the known errors."], "members": [{"member": "bare Cu(111)", "note": "2p3/2 of Si in SiMe3(NC4H8), bonded to N and 3 C; counted from free SiMe3(NC4H8)'s Si bonded to N and 3 C; its sort is unchecked against measurements", "r²SCAN": -0.05, "RPBE": -0.2, "PBEsol": -0.09}, {"member": "bare Ru(0001)", "note": "2p3/2 of Si in SiMe3(NC4H8), bonded to N and 3 C; counted from free SiMe3(NC4H8)'s Si bonded to N and 3 C; its own record has a doubt; its sort is unchecked against measurements. With a hole in every cell the work function is under 2 eV, so the species probably draws too many electrons.", "r²SCAN": 0.46, "RPBE": 0.29, "PBEsol": 0.43}, {"member": "Ru(0001), with a quarter layer of O in hcp hollows (2×2)", "note": "2p3/2 of Si in SiMe3(NC4H8), bonded to N and 3 C; counted from free SiMe3(NC4H8)'s Si bonded to N and 3 C; its own record has a doubt; its sort is unchecked against measurements. With a hole in every cell the work function is under 2 eV, so the species probably draws too many electrons.", "r²SCAN": 0.03, "RPBE": -0.06, "PBEsol": 0.06}, {"member": "bare W(110)", "note": "2p3/2 of Si in SiMe3(NC4H8), bonded to N and 3 C; counted from free SiMe3(NC4H8)'s Si bonded to N and 3 C; its own record has a doubt; its sort is unchecked against measurements. With a hole in every cell the work function is under 2 eV, so the species probably draws too many electrons.", "r²SCAN": 0.48, "RPBE": 0.29, "PBEsol": 0.39}, {"member": "bare TiN(100)", "note": "2p3/2 of Si in SiMe3(NC4H8), bonded to N and 3 C; counted from free SiMe3(NC4H8)'s Si bonded to N and 3 C; its own record has a doubt; its sort is unchecked against measurements. With a hole in every cell the work function is under 2 eV, so the species probably draws too many electrons.", "r²SCAN": -0.46, "RPBE": -0.64, "PBEsol": -0.52}, {"member": "hydroxylated α-Al₂O₃(0001), with 15.3 bridging OH per nm²", "note": "2p3/2 of Si in SiMe3(NC4H8) (which has no bond to the surface), bonded to N and 3 C; counted from free SiMe3(NC4H8)'s Si bonded to N and 3 C; its sort is unchecked against measurements", "r²SCAN": -0.62, "HSE06": -0.62, "PBEsol": -0.65}, {"member": "hydroxylated monoclinic HfO₂(-111), with 2.3 terminal OH and 2.3 bridging OH per nm²", "note": "2p3/2 of Si in SiMe3(NC4H8), bonded to N and 3 C; counted from free SiMe3(NC4H8)'s Si bonded to N and 3 C; its sort is unchecked against measurements", "r²SCAN": 0.21, "HSE06": 0.23, "PBEsol": 0.17}, {"member": "amorphous SiO₂ with 4.1 OH per nm²", "note": "2p3/2 of Si in SiMe3(NC4H8) (which has no bond to the surface), bonded to N and 3 C; counted from free SiMe3(NC4H8)'s Si bonded to N and 3 C; its sort is unchecked against measurements", "r²SCAN": 0.67, "HSE06": 0.68, "PBEsol": 0.64}, {"member": "α-cristobalite SiO₂(101) with 4.9 single silanols per nm²", "note": "2p3/2 of Si in SiMe3(NC4H8) (which has no bond to the surface), bonded to N and 3 C; counted from free SiMe3(NC4H8)'s Si bonded to N and 3 C; its sort is unchecked against measurements", "r²SCAN": 0.35, "HSE06": 0.34, "PBEsol": 0.3}], "agreement": {"margin": 0.1, "all methods": {"on_each_member's_sign": {"agree": 7, "disagree": 0, "too_close_to_tell": 2}, "on_each_pair's_order": {"agree": 33, "disagree": 0, "too_close_to_tell": 3}}, "PBEsol against r²SCAN": {"on_each_member's_sign": {"agree": 7, "disagree": 0, "too_close_to_tell": 2}, "on_each_pair's_order": {"agree": 33, "disagree": 0, "too_close_to_tell": 3}, "mean_difference": -0.0378, "mean_absolute_difference_as_percent_of_the_mean_size": 12.0, "mean_absolute_difference_in_changes_between_members_as_percent_of_their_mean_size": 6.7}, "RPBE against r²SCAN": {"on_each_member's_sign": {"agree": 3, "disagree": 0, "too_close_to_tell": 2}, "on_each_pair's_order": {"agree": 8, "disagree": 0, "too_close_to_tell": 2}, "mean_difference": -0.156, "mean_absolute_difference_as_percent_of_the_mean_size": 52.7, "mean_absolute_difference_in_changes_between_members_as_percent_of_their_mean_size": 9.6}, "HSE06 against r²SCAN": {"on_each_member's_sign": {"agree": 4, "disagree": 0}, "on_each_pair's_order": {"agree": 6, "disagree": 0}, "mean_difference": 0.005, "mean_absolute_difference_as_percent_of_the_mean_size": 2.2, "mean_absolute_difference_in_changes_between_members_as_percent_of_their_mean_size": 2.5}}}, {"quantity": "N 1s binding energy from the Fermi level, in eV", "methods_and_checks": ["Plane-wave PAW DFT in VASP 6.6.1, as the difference of total energies with and without a core hole, corrected on a surface for the hole's periodic images. Each functional takes the same structure, which r²SCAN+rVV10 in our DFT code relaxed, mostly from a learned potential's proposal. Each element's binding energies are tied to one measured line, so the functionals' agreement on their size shows little, and it's their changes between members that test them. The runs have a frozen core, and on our test molecules r²SCAN's 2p shifts of Al, Si, P and S were on average 6 to 7% larger than all-electron PySCF's, by up to 0.6 eV, and some metals' were off by as large a share or more. A small shift whose initial- and final-state parts nearly cancel can be off by a larger one. A member with unlike atoms of an element gives the sort that its note names. Unless the quantity names an element, that atom can be of another element from one member to the next, as the one that binds comes first. Outside metals each face has its own zero, its vacuum level, so a change of binding energy between faces includes that of their potentials, and spectra wouldn't show it as it stands. Members can differ in their site and coverage, and their own records have the known errors."], "members": [{"member": "bare Cu(111)", "note": "1s of N in SiMe3(NC4H8), bonded to 2 C and Si, and to Cu of the surface; its sort is unchecked against measurements", "r²SCAN": 398.57, "RPBE": 398.61, "PBEsol": 398.65}, {"member": "bare Ru(0001)", "note": "1s of N in SiMe3(NC4H8), bonded to 2 C and Si, and to Ru of the surface; its sort is unchecked against measurements", "r²SCAN": 399.06, "RPBE": 399.06, "PBEsol": 399.14}, {"member": "Ru(0001), with a quarter layer of O in hcp hollows (2×2)", "note": "1s of N in SiMe3(NC4H8), bonded to 2 C and Si; its sort is unchecked against measurements", "r²SCAN": 398.04, "RPBE": 398.09, "PBEsol": 398.16}, {"member": "bare W(110)", "note": "1s of N in SiMe3(NC4H8), bonded to 2 C and Si, and to W of the surface; its sort is unchecked against measurements", "r²SCAN": 399.33, "RPBE": 399.34, "PBEsol": 399.45}, {"member": "bare TiN(100)", "note": "1s of N in SiMe3(NC4H8), bonded to 2 C and Si, and to Ti of the surface; its own record has a doubt; its sort is unchecked against measurements. With a hole in every cell the work function is under 2 eV, so the species probably draws too many electrons.", "r²SCAN": 400.32, "RPBE": 400.2, "PBEsol": 400.25}], "agreement": {"margin": 0.1, "all methods": {"on_each_member's_sign": {"agree": 5, "disagree": 0}, "on_each_pair's_order": {"agree": 10, "disagree": 0}}, "RPBE against r²SCAN": {"on_each_member's_sign": {"agree": 5, "disagree": 0}, "on_each_pair's_order": {"agree": 10, "disagree": 0}, "mean_difference": -0.004, "mean_absolute_difference_as_percent_of_the_mean_size": 0.0, "mean_absolute_difference_in_changes_between_members_as_percent_of_their_mean_size": 7.1}, "PBEsol against r²SCAN": {"on_each_member's_sign": {"agree": 5, "disagree": 0}, "on_each_pair's_order": {"agree": 10, "disagree": 0}, "mean_difference": 0.066, "mean_absolute_difference_as_percent_of_the_mean_size": 0.0, "mean_absolute_difference_in_changes_between_members_as_percent_of_their_mean_size": 7.9}}}, {"quantity": "shift from free SiMe3(NC4H8)'s N bonded to 2 C and Si, in eV", "methods_and_checks": ["Plane-wave PAW DFT in VASP 6.6.1, as the difference of total energies with and without a core hole, corrected on a surface for the hole's periodic images. Each functional takes the same structure, which r²SCAN+rVV10 in our DFT code relaxed, mostly from a learned potential's proposal. Each element's binding energies are tied to one measured line, so the functionals' agreement on their size shows little, and it's their changes between members that test them. The runs have a frozen core, and on our test molecules r²SCAN's 2p shifts of Al, Si, P and S were on average 6 to 7% larger than all-electron PySCF's, by up to 0.6 eV, and some metals' were off by as large a share or more. A small shift whose initial- and final-state parts nearly cancel can be off by a larger one. A member with unlike atoms of an element gives the sort that its note names. Unless the quantity names an element, that atom can be of another element from one member to the next, as the one that binds comes first. Outside metals each face has its own zero, its vacuum level, so a change of binding energy between faces includes that of their potentials, and spectra wouldn't show it as it stands. Members can differ in their site and coverage, and their own records have the known errors."], "members": [{"member": "bare Cu(111)", "note": "1s of N in SiMe3(NC4H8), bonded to 2 C and Si, and to Cu of the surface; counted from free SiMe3(NC4H8)'s N bonded to 2 C and Si; its sort is unchecked against measurements", "r²SCAN": 0.08, "RPBE": -0.07, "PBEsol": 0.07}, {"member": "bare Ru(0001)", "note": "1s of N in SiMe3(NC4H8), bonded to 2 C and Si, and to Ru of the surface; counted from free SiMe3(NC4H8)'s N bonded to 2 C and Si; its sort is unchecked against measurements", "r²SCAN": 0.78, "RPBE": 0.63, "PBEsol": 0.81}, {"member": "Ru(0001), with a quarter layer of O in hcp hollows (2×2)", "note": "1s of N in SiMe3(NC4H8), bonded to 2 C and Si; counted from free SiMe3(NC4H8)'s N bonded to 2 C and Si; its sort is unchecked against measurements", "r²SCAN": -0.08, "RPBE": -0.19, "PBEsol": -0.04}, {"member": "bare W(110)", "note": "1s of N in SiMe3(NC4H8), bonded to 2 C and Si, and to W of the surface; counted from free SiMe3(NC4H8)'s N bonded to 2 C and Si; its sort is unchecked against measurements", "r²SCAN": 0.92, "RPBE": 0.73, "PBEsol": 0.86}, {"member": "bare TiN(100)", "note": "1s of N in SiMe3(NC4H8), bonded to 2 C and Si, and to Ti of the surface; counted from free SiMe3(NC4H8)'s N bonded to 2 C and Si; its own record has a doubt; its sort is unchecked against measurements. With a hole in every cell the work function is under 2 eV, so the species probably draws too many electrons.", "r²SCAN": -0.31, "RPBE": -0.47, "PBEsol": -0.35}, {"member": "hydroxylated α-Al₂O₃(0001), with 15.3 bridging OH per nm²", "note": "1s of N in SiMe3(NC4H8) (which has no bond to the surface), bonded to 2 C and Si; counted from free SiMe3(NC4H8)'s N bonded to 2 C and Si; its sort is unchecked against measurements", "r²SCAN": -0.55, "HSE06": -0.53, "PBEsol": -0.57}, {"member": "hydroxylated monoclinic HfO₂(-111), with 2.3 terminal OH and 2.3 bridging OH per nm²", "note": "1s of N in SiMe3(NC4H8), bonded to 2 C and Si, and to Hf of the surface; counted from free SiMe3(NC4H8)'s N bonded to 2 C and Si; its sort is unchecked against measurements", "r²SCAN": 0.59, "HSE06": 0.66, "PBEsol": 0.54}, {"member": "amorphous SiO₂ with 4.1 OH per nm²", "note": "1s of N in SiMe3(NC4H8) (which has no bond to the surface), bonded to 2 C and Si; counted from free SiMe3(NC4H8)'s N bonded to 2 C and Si; its sort is unchecked against measurements", "r²SCAN": 0.9, "HSE06": 0.94, "PBEsol": 0.86}, {"member": "α-cristobalite SiO₂(101) with 4.9 single silanols per nm²", "note": "1s of N in SiMe3(NC4H8) (which has no bond to the surface), bonded to 2 C and Si; counted from free SiMe3(NC4H8)'s N bonded to 2 C and Si; its sort is unchecked against measurements", "r²SCAN": 0.77, "HSE06": 0.8, "PBEsol": 0.75}], "agreement": {"margin": 0.1, "all methods": {"on_each_member's_sign": {"agree": 7, "disagree": 0, "too_close_to_tell": 2}, "on_each_pair's_order": {"agree": 32, "disagree": 0, "too_close_to_tell": 4}}, "PBEsol against r²SCAN": {"on_each_member's_sign": {"agree": 7, "disagree": 0, "too_close_to_tell": 2}, "on_each_pair's_order": {"agree": 32, "disagree": 0, "too_close_to_tell": 4}, "mean_difference": -0.0189, "mean_absolute_difference_as_percent_of_the_mean_size": 6.2, "mean_absolute_difference_in_changes_between_members_as_percent_of_their_mean_size": 6.0}, "RPBE against r²SCAN": {"on_each_member's_sign": {"agree": 3, "disagree": 0, "too_close_to_tell": 2}, "on_each_pair's_order": {"agree": 9, "disagree": 0, "too_close_to_tell": 1}, "mean_difference": -0.152, "mean_absolute_difference_as_percent_of_the_mean_size": 35.0, "mean_absolute_difference_in_changes_between_members_as_percent_of_their_mean_size": 5.1}, "HSE06 against r²SCAN": {"on_each_member's_sign": {"agree": 4, "disagree": 0}, "on_each_pair's_order": {"agree": 6, "disagree": 0}, "mean_difference": 0.04, "mean_absolute_difference_as_percent_of_the_mean_size": 5.7, "mean_absolute_difference_in_changes_between_members_as_percent_of_their_mean_size": 3.5}}}, {"quantity": "C 1s binding energy from the Fermi level, in eV", "methods_and_checks": ["Plane-wave PAW DFT in VASP 6.6.1, as the difference of total energies with and without a core hole, corrected on a surface for the hole's periodic images. Each functional takes the same structure, which r²SCAN+rVV10 in our DFT code relaxed, mostly from a learned potential's proposal. Each element's binding energies are tied to one measured line, so the functionals' agreement on their size shows little, and it's their changes between members that test them. The runs have a frozen core, and on our test molecules r²SCAN's 2p shifts of Al, Si, P and S were on average 6 to 7% larger than all-electron PySCF's, by up to 0.6 eV, and some metals' were off by as large a share or more. A small shift whose initial- and final-state parts nearly cancel can be off by a larger one. A member with unlike atoms of an element gives the sort that its note names. Unless the quantity names an element, that atom can be of another element from one member to the next, as the one that binds comes first. Outside metals each face has its own zero, its vacuum level, so a change of binding energy between faces includes that of their potentials, and spectra wouldn't show it as it stands. Members can differ in their site and coverage, and their own records have the known errors."], "members": [{"member": "bare Cu(111)", "note": "1s of C in SiMe3(NC4H8), bonded to 2 H, N and C; its sort is unchecked against measurements", "r²SCAN": 285.41, "RPBE": 285.42, "PBEsol": 285.34}, {"member": "bare Ru(0001)", "note": "1s of C in SiMe3(NC4H8), bonded to 2 H, N and C; its sort is unchecked against measurements", "r²SCAN": 285.59, "RPBE": 285.53, "PBEsol": 285.49}, {"member": "Ru(0001), with a quarter layer of O in hcp hollows (2×2)", "note": "1s of C in SiMe3(NC4H8), bonded to 2 H, N and C; the mean of 1 at 285.46 and 1 at 285.12 in r²SCAN; its own record has a doubt; its sort is unchecked against measurements. With a hole in every cell the work function is under 2 eV, so the species probably draws too many electrons.", "r²SCAN": 285.29, "RPBE": 285.3, "PBEsol": 285.26}, {"member": "bare W(110)", "note": "1s of C in SiMe3(NC4H8), bonded to 2 H, N and C; its sort is unchecked against measurements", "r²SCAN": 285.72, "RPBE": 285.68, "PBEsol": 285.67}, {"member": "bare TiN(100)", "note": "1s of C in SiMe3(NC4H8), bonded to 3 H and Si; its own record has a doubt; its sort is unchecked against measurements. With a hole in every cell the work function is under 2 eV, so the species probably draws too many electrons.", "r²SCAN": 285.68, "RPBE": 285.56, "PBEsol": 285.51}]}, {"quantity": "shift from free SiMe3(NC4H8)'s C bonded to 2 H, N and C, in eV", "methods_and_checks": ["Plane-wave PAW DFT in VASP 6.6.1, as the difference of total energies with and without a core hole, corrected on a surface for the hole's periodic images. Each functional takes the same structure, which r²SCAN+rVV10 in our DFT code relaxed, mostly from a learned potential's proposal. Each element's binding energies are tied to one measured line, so the functionals' agreement on their size shows little, and it's their changes between members that test them. The runs have a frozen core, and on our test molecules r²SCAN's 2p shifts of Al, Si, P and S were on average 6 to 7% larger than all-electron PySCF's, by up to 0.6 eV, and some metals' were off by as large a share or more. A small shift whose initial- and final-state parts nearly cancel can be off by a larger one. A member with unlike atoms of an element gives the sort that its note names. Unless the quantity names an element, that atom can be of another element from one member to the next, as the one that binds comes first. Outside metals each face has its own zero, its vacuum level, so a change of binding energy between faces includes that of their potentials, and spectra wouldn't show it as it stands. Members can differ in their site and coverage, and their own records have the known errors."], "members": [{"member": "bare Cu(111)", "note": "1s of C in SiMe3(NC4H8), bonded to 2 H, N and C; counted from free SiMe3(NC4H8)'s C bonded to 2 H, N and C; its sort is unchecked against measurements", "r²SCAN": -0.75, "RPBE": -0.92, "PBEsol": -0.78}, {"member": "bare Ru(0001)", "note": "1s of C in SiMe3(NC4H8), bonded to 2 H, N and C; counted from free SiMe3(NC4H8)'s C bonded to 2 H, N and C; its sort is unchecked against measurements", "r²SCAN": -0.38, "RPBE": -0.54, "PBEsol": -0.38}, {"member": "Ru(0001), with a quarter layer of O in hcp hollows (2×2)", "note": "1s of C in SiMe3(NC4H8), bonded to 2 H, N and C; the mean of 1 at -0.34 and 1 at -0.70 in r²SCAN; counted from free SiMe3(NC4H8)'s C bonded to 2 H, N and C; its own record has a doubt; its sort is unchecked against measurements. With a hole in every cell the work function is under 2 eV, so the species probably draws too many electrons.", "r²SCAN": -0.52, "RPBE": -0.63, "PBEsol": -0.48}, {"member": "bare W(110)", "note": "1s of C in SiMe3(NC4H8), bonded to 2 H, N and C; counted from free SiMe3(NC4H8)'s C bonded to 2 H, N and C; its sort is unchecked against measurements", "r²SCAN": -0.38, "RPBE": -0.58, "PBEsol": -0.46}, {"member": "bare TiN(100)", "note": "1s of C in SiMe3(NC4H8), bonded to 2 H, N and C; counted from free SiMe3(NC4H8)'s C bonded to 2 H, N and C; its own record has a doubt; its sort is unchecked against measurements. With a hole in every cell the work function is under 2 eV, so the species probably draws too many electrons.", "r²SCAN": -1.15, "RPBE": -1.31, "PBEsol": -1.18}, {"member": "hydroxylated α-Al₂O₃(0001), with 15.3 bridging OH per nm²", "note": "1s of C in SiMe3(NC4H8) (which has no bond to the surface), bonded to 2 H, N and C; counted from free SiMe3(NC4H8)'s C bonded to 2 H, N and C; its sort is unchecked against measurements", "r²SCAN": -0.88, "HSE06": -0.88, "PBEsol": -0.92}, {"member": "hydroxylated monoclinic HfO₂(-111), with 2.3 terminal OH and 2.3 bridging OH per nm²", "note": "1s of C in SiMe3(NC4H8), bonded to 2 H, N and C; counted from free SiMe3(NC4H8)'s C bonded to 2 H, N and C; its sort is unchecked against measurements", "r²SCAN": -0.35, "HSE06": -0.33, "PBEsol": -0.41}, {"member": "amorphous SiO₂ with 4.1 OH per nm²", "note": "1s of C in SiMe3(NC4H8) (which has no bond to the surface), bonded to 2 H, N and C; counted from free SiMe3(NC4H8)'s C bonded to 2 H, N and C; its sort is unchecked against measurements", "r²SCAN": 0.06, "HSE06": 0.07, "PBEsol": 0.0}, {"member": "α-cristobalite SiO₂(101) with 4.9 single silanols per nm²", "note": "1s of C in SiMe3(NC4H8) (which has no bond to the surface), bonded to 2 H, N and C; counted from free SiMe3(NC4H8)'s C bonded to 2 H, N and C; its sort is unchecked against measurements", "r²SCAN": 0.2, "HSE06": 0.21, "PBEsol": 0.15}], "agreement": {"margin": 0.1, "all methods": {"on_each_member's_sign": {"agree": 8, "disagree": 0, "too_close_to_tell": 1}, "on_each_pair's_order": {"agree": 30, "disagree": 0, "too_close_to_tell": 6}}, "PBEsol against r²SCAN": {"on_each_member's_sign": {"agree": 8, "disagree": 0, "too_close_to_tell": 1}, "on_each_pair's_order": {"agree": 30, "disagree": 0, "too_close_to_tell": 6}, "mean_difference": -0.0344, "mean_absolute_difference_as_percent_of_the_mean_size": 8.4, "mean_absolute_difference_in_changes_between_members_as_percent_of_their_mean_size": 8.1}, "RPBE against r²SCAN": {"on_each_member's_sign": {"agree": 5, "disagree": 0}, "on_each_pair's_order": {"agree": 7, "disagree": 0, "too_close_to_tell": 3}, "mean_difference": -0.16, "mean_absolute_difference_as_percent_of_the_mean_size": 25.2, "mean_absolute_difference_in_changes_between_members_as_percent_of_their_mean_size": 9.9}, "HSE06 against r²SCAN": {"on_each_member's_sign": {"agree": 3, "disagree": 0, "too_close_to_tell": 1}, "on_each_pair's_order": {"agree": 6, "disagree": 0}, "mean_difference": 0.01, "mean_absolute_difference_as_percent_of_the_mean_size": 2.7, "mean_absolute_difference_in_changes_between_members_as_percent_of_their_mean_size": 1.6}}}, {"quantity": "shift from free SiMe3(NC4H8)'s C bonded to 3 H and Si, in eV", "methods_and_checks": ["Plane-wave PAW DFT in VASP 6.6.1, as the difference of total energies with and without a core hole, corrected on a surface for the hole's periodic images. Each functional takes the same structure, which r²SCAN+rVV10 in our DFT code relaxed, mostly from a learned potential's proposal. Each element's binding energies are tied to one measured line, so the functionals' agreement on their size shows little, and it's their changes between members that test them. The runs have a frozen core, and on our test molecules r²SCAN's 2p shifts of Al, Si, P and S were on average 6 to 7% larger than all-electron PySCF's, by up to 0.6 eV, and some metals' were off by as large a share or more. A small shift whose initial- and final-state parts nearly cancel can be off by a larger one. A member with unlike atoms of an element gives the sort that its note names. Unless the quantity names an element, that atom can be of another element from one member to the next, as the one that binds comes first. Outside metals each face has its own zero, its vacuum level, so a change of binding energy between faces includes that of their potentials, and spectra wouldn't show it as it stands. Members can differ in their site and coverage, and their own records have the known errors."], "members": [{"member": "bare Cu(111)", "note": "1s of C in SiMe3(NC4H8), bonded to 3 H and Si; counted from free SiMe3(NC4H8)'s C bonded to 3 H and Si; its sort is unchecked against measurements", "r²SCAN": -0.77, "RPBE": -0.93, "PBEsol": -0.8}, {"member": "bare Ru(0001)", "note": "1s of C in SiMe3(NC4H8), bonded to 3 H and Si; counted from free SiMe3(NC4H8)'s C bonded to 3 H and Si; its own record has a doubt; its sort is unchecked against measurements. With a hole in every cell the work function is under 2 eV, so the species probably draws too many electrons.", "r²SCAN": 0.6, "RPBE": 0.36, "PBEsol": 0.53}, {"member": "Ru(0001), with a quarter layer of O in hcp hollows (2×2)", "note": "1s of C in SiMe3(NC4H8), bonded to 3 H and Si; counted from free SiMe3(NC4H8)'s C bonded to 3 H and Si; its own record has a doubt; its sort is unchecked against measurements. With a hole in every cell the work function is under 2 eV, so the species probably draws too many electrons.", "r²SCAN": 0.35, "RPBE": 0.2, "PBEsol": 0.34}, {"member": "bare W(110)", "note": "1s of C in SiMe3(NC4H8), bonded to 3 H and Si; counted from free SiMe3(NC4H8)'s C bonded to 3 H and Si; its sort is unchecked against measurements", "r²SCAN": -0.42, "RPBE": -0.61, "PBEsol": -0.49}, {"member": "bare TiN(100)", "note": "1s of C in SiMe3(NC4H8), bonded to 3 H and Si; counted from free SiMe3(NC4H8)'s C bonded to 3 H and Si; its own record has a doubt; its sort is unchecked against measurements. With a hole in every cell the work function is under 2 eV, so the species probably draws too many electrons.", "r²SCAN": -1.18, "RPBE": -1.36, "PBEsol": -1.21}, {"member": "hydroxylated α-Al₂O₃(0001), with 15.3 bridging OH per nm²", "note": "1s of C in SiMe3(NC4H8) (which has no bond to the surface), bonded to 3 H and Si; counted from free SiMe3(NC4H8)'s C bonded to 3 H and Si; its sort is unchecked against measurements", "r²SCAN": -0.79, "HSE06": -0.79, "PBEsol": -0.83}, {"member": "hydroxylated monoclinic HfO₂(-111), with 2.3 terminal OH and 2.3 bridging OH per nm²", "note": "1s of C in SiMe3(NC4H8), bonded to 3 H and Si; counted from free SiMe3(NC4H8)'s C bonded to 3 H and Si; its sort is unchecked against measurements", "r²SCAN": -0.33, "HSE06": -0.31, "PBEsol": -0.39}, {"member": "amorphous SiO₂ with 4.1 OH per nm²", "note": "1s of C in SiMe3(NC4H8) (which has no bond to the surface), bonded to 3 H and Si; counted from free SiMe3(NC4H8)'s C bonded to 3 H and Si; its sort is unchecked against measurements", "r²SCAN": 0.48, "HSE06": 0.48, "PBEsol": 0.43}, {"member": "α-cristobalite SiO₂(101) with 4.9 single silanols per nm²", "note": "1s of C in SiMe3(NC4H8) (which has no bond to the surface), bonded to 3 H and Si; counted from free SiMe3(NC4H8)'s C bonded to 3 H and Si; its sort is unchecked against measurements", "r²SCAN": 0.05, "HSE06": 0.05, "PBEsol": 0.0}], "agreement": {"margin": 0.1, "all methods": {"on_each_member's_sign": {"agree": 8, "disagree": 0, "too_close_to_tell": 1}, "on_each_pair's_order": {"agree": 32, "disagree": 0, "too_close_to_tell": 4}}, "PBEsol against r²SCAN": {"on_each_member's_sign": {"agree": 8, "disagree": 0, "too_close_to_tell": 1}, "on_each_pair's_order": {"agree": 32, "disagree": 0, "too_close_to_tell": 4}, "mean_difference": -0.0456, "mean_absolute_difference_as_percent_of_the_mean_size": 8.2, "mean_absolute_difference_in_changes_between_members_as_percent_of_their_mean_size": 3.2}, "RPBE against r²SCAN": {"on_each_member's_sign": {"agree": 5, "disagree": 0}, "on_each_pair's_order": {"agree": 10, "disagree": 0}, "mean_difference": -0.184, "mean_absolute_difference_as_percent_of_the_mean_size": 27.7, "mean_absolute_difference_in_changes_between_members_as_percent_of_their_mean_size": 4.5}, "HSE06 against r²SCAN": {"on_each_member's_sign": {"agree": 3, "disagree": 0, "too_close_to_tell": 1}, "on_each_pair's_order": {"agree": 6, "disagree": 0}, "mean_difference": 0.005, "mean_absolute_difference_as_percent_of_the_mean_size": 1.2, "mean_absolute_difference_in_changes_between_members_as_percent_of_their_mean_size": 1.4}}}, {"quantity": "shift from free SiMe3(NC4H8)'s C bonded to 2 H and 2 C, in eV", "methods_and_checks": ["Plane-wave PAW DFT in VASP 6.6.1, as the difference of total energies with and without a core hole, corrected on a surface for the hole's periodic images. Each functional takes the same structure, which r²SCAN+rVV10 in our DFT code relaxed, mostly from a learned potential's proposal. Each element's binding energies are tied to one measured line, so the functionals' agreement on their size shows little, and it's their changes between members that test them. The runs have a frozen core, and on our test molecules r²SCAN's 2p shifts of Al, Si, P and S were on average 6 to 7% larger than all-electron PySCF's, by up to 0.6 eV, and some metals' were off by as large a share or more. A small shift whose initial- and final-state parts nearly cancel can be off by a larger one. A member with unlike atoms of an element gives the sort that its note names. Unless the quantity names an element, that atom can be of another element from one member to the next, as the one that binds comes first. Outside metals each face has its own zero, its vacuum level, so a change of binding energy between faces includes that of their potentials, and spectra wouldn't show it as it stands. Members can differ in their site and coverage, and their own records have the known errors."], "members": [{"member": "bare Cu(111)", "note": "1s of C in SiMe3(NC4H8), bonded to 2 H and 2 C; counted from free SiMe3(NC4H8)'s C bonded to 2 H and 2 C; its sort is unchecked against measurements", "r²SCAN": -0.83, "RPBE": -0.99, "PBEsol": -0.87}, {"member": "bare Ru(0001)", "note": "1s of C in SiMe3(NC4H8), bonded to 2 H and 2 C; counted from free SiMe3(NC4H8)'s C bonded to 2 H and 2 C; its own record has a doubt; its sort is unchecked against measurements. With a hole in every cell the work function is under 2 eV, so the species probably draws too many electrons.", "r²SCAN": 0.0, "RPBE": -0.16, "PBEsol": -0.03}, {"member": "Ru(0001), with a quarter layer of O in hcp hollows (2×2)", "note": "1s of C in SiMe3(NC4H8), bonded to 2 H and 2 C; counted from free SiMe3(NC4H8)'s C bonded to 2 H and 2 C; its sort is unchecked against measurements", "r²SCAN": -0.61, "RPBE": -0.68, "PBEsol": -0.58}, {"member": "bare W(110)", "note": "1s of C in SiMe3(NC4H8), bonded to 2 H and 2 C; counted from free SiMe3(NC4H8)'s C bonded to 2 H and 2 C; its sort is unchecked against measurements", "r²SCAN": 0.01, "RPBE": -0.18, "PBEsol": -0.09}, {"member": "bare TiN(100)", "note": "1s of C in SiMe3(NC4H8), bonded to 2 H and 2 C; counted from free SiMe3(NC4H8)'s C bonded to 2 H and 2 C; its own record has a doubt; its sort is unchecked against measurements. With a hole in every cell the work function is under 2 eV, so the species probably draws too many electrons.", "r²SCAN": -1.15, "RPBE": -1.33, "PBEsol": -1.19}, {"member": "hydroxylated α-Al₂O₃(0001), with 15.3 bridging OH per nm²", "note": "1s of C in SiMe3(NC4H8) (which has no bond to the surface), bonded to 2 H and 2 C; counted from free SiMe3(NC4H8)'s C bonded to 2 H and 2 C; its sort is unchecked against measurements", "r²SCAN": -0.91, "HSE06": -0.9, "PBEsol": -0.95}, {"member": "hydroxylated monoclinic HfO₂(-111), with 2.3 terminal OH and 2.3 bridging OH per nm²", "note": "1s of C in SiMe3(NC4H8), bonded to 2 H and 2 C; counted from free SiMe3(NC4H8)'s C bonded to 2 H and 2 C; its sort is unchecked against measurements", "r²SCAN": -0.39, "HSE06": -0.38, "PBEsol": -0.45}, {"member": "amorphous SiO₂ with 4.1 OH per nm²", "note": "1s of C in SiMe3(NC4H8) (which has no bond to the surface), bonded to 2 H and 2 C; counted from free SiMe3(NC4H8)'s C bonded to 2 H and 2 C; its sort is unchecked against measurements", "r²SCAN": -0.26, "HSE06": -0.25, "PBEsol": -0.31}, {"member": "α-cristobalite SiO₂(101) with 4.9 single silanols per nm²", "note": "1s of C in SiMe3(NC4H8) (which has no bond to the surface), bonded to 2 H and 2 C; counted from free SiMe3(NC4H8)'s C bonded to 2 H and 2 C; its sort is unchecked against measurements", "r²SCAN": -0.03, "HSE06": -0.02, "PBEsol": -0.07}], "agreement": {"margin": 0.1, "all methods": {"on_each_member's_sign": {"agree": 6, "disagree": 0, "too_close_to_tell": 3}, "on_each_pair's_order": {"agree": 32, "disagree": 0, "too_close_to_tell": 4}}, "PBEsol against r²SCAN": {"on_each_member's_sign": {"agree": 6, "disagree": 0, "too_close_to_tell": 3}, "on_each_pair's_order": {"agree": 32, "disagree": 0, "too_close_to_tell": 4}, "mean_difference": -0.0411, "mean_absolute_difference_as_percent_of_the_mean_size": 10.3, "mean_absolute_difference_in_changes_between_members_as_percent_of_their_mean_size": 6.8}, "RPBE against r²SCAN": {"on_each_member's_sign": {"agree": 3, "disagree": 0, "too_close_to_tell": 2}, "on_each_pair's_order": {"agree": 9, "disagree": 0, "too_close_to_tell": 1}, "mean_difference": -0.152, "mean_absolute_difference_as_percent_of_the_mean_size": 29.2, "mean_absolute_difference_in_changes_between_members_as_percent_of_their_mean_size": 8.3}, "HSE06 against r²SCAN": {"on_each_member's_sign": {"agree": 3, "disagree": 0, "too_close_to_tell": 1}, "on_each_pair's_order": {"agree": 6, "disagree": 0}, "mean_difference": 0.01, "mean_absolute_difference_as_percent_of_the_mean_size": 2.5, "mean_absolute_difference_in_changes_between_members_as_percent_of_their_mean_size": 0.0}}}, {"quantity": "shift from the substrate's own line, of a surface atom that the species has changed, in eV", "methods_and_checks": ["Plane-wave PAW DFT in VASP 6.6.1, as the difference of total energies with and without a core hole, corrected on a surface for the hole's periodic images. Each functional takes the same structure, which r²SCAN+rVV10 in our DFT code relaxed, mostly from a learned potential's proposal. Each element's binding energies are tied to one measured line, so the functionals' agreement on their size shows little, and it's their changes between members that test them. The runs have a frozen core, and on our test molecules r²SCAN's 2p shifts of Al, Si, P and S were on average 6 to 7% larger than all-electron PySCF's, by up to 0.6 eV, and some metals' were off by as large a share or more. A small shift whose initial- and final-state parts nearly cancel can be off by a larger one. A member with unlike atoms of an element gives the sort that its note names. Unless the quantity names an element, that atom can be of another element from one member to the next, as the one that binds comes first. Outside metals each face has its own zero, its vacuum level, so a change of binding energy between faces includes that of their potentials, and spectra wouldn't show it as it stands. Members can differ in their site and coverage, and their own records have the known errors."], "members": [{"member": "bare Cu(111)", "note": "2p3/2 of surface Cu bonded to 9 Cu, and to N of the species; its sort is unchecked against measurements", "r²SCAN": -0.45, "RPBE": -0.46, "PBEsol": -0.47}, {"member": "bare Ru(0001)", "note": "3d5/2 of surface Ru bonded to 9 Ru, and to N of the species; its sort is unchecked against measurements", "r²SCAN": -0.25, "RPBE": -0.25, "PBEsol": -0.21}, {"member": "Ru(0001), with a quarter layer of O in hcp hollows (2×2)", "note": "3d5/2 of surface Ru bonded to H and 9 Ru; its sort is unchecked against measurements", "r²SCAN": -0.44, "RPBE": -0.42, "PBEsol": -0.39}, {"member": "bare W(110)", "note": "4f7/2 of surface W bonded to 10 W, and to N of the species; its sort is unchecked against measurements", "r²SCAN": -0.05, "RPBE": -0.05, "PBEsol": -0.03}, {"member": "bare TiN(100)", "note": "2p3/2 of surface Ti bonded to 5 N, and to N of the species; its sort is unchecked against measurements", "r²SCAN": 0.18, "RPBE": 0.14, "PBEsol": 0.15}, {"member": "hydroxylated monoclinic HfO₂(-111), with 2.3 terminal OH and 2.3 bridging OH per nm²", "note": "4f7/2 of surface Hf bonded to 6 O, and to N of the species; its sort is unchecked against measurements", "r²SCAN": 0.21, "HSE06": 0.24, "PBEsol": 0.19}], "agreement": {"margin": 0.1, "all methods": {"on_each_member's_sign": {"agree": 5, "disagree": 0, "too_close_to_tell": 1}, "on_each_pair's_order": {"agree": 13, "disagree": 0, "too_close_to_tell": 2}}, "PBEsol against r²SCAN": {"on_each_member's_sign": {"agree": 5, "disagree": 0, "too_close_to_tell": 1}, "on_each_pair's_order": {"agree": 13, "disagree": 0, "too_close_to_tell": 2}, "mean_difference": 0.00667, "mean_absolute_difference_as_percent_of_the_mean_size": 11.4, "mean_absolute_difference_in_changes_between_members_as_percent_of_their_mean_size": 11.6}, "RPBE against r²SCAN": {"on_each_member's_sign": {"agree": 4, "disagree": 0, "too_close_to_tell": 1}, "on_each_pair's_order": {"agree": 9, "disagree": 0, "too_close_to_tell": 1}, "mean_difference": -0.006, "mean_absolute_difference_as_percent_of_the_mean_size": 5.1, "mean_absolute_difference_in_changes_between_members_as_percent_of_their_mean_size": 7.9}}}, {"quantity": "Si 2p3/2 binding energy from the clean face's vacuum level, in eV", "methods_and_checks": ["Plane-wave PAW DFT in VASP 6.6.1, as the difference of total energies with and without a core hole, corrected on a surface for the hole's periodic images. Each functional takes the same structure, which r²SCAN+rVV10 in our DFT code relaxed, mostly from a learned potential's proposal. Each element's binding energies are tied to one measured line, so the functionals' agreement on their size shows little, and it's their changes between members that test them. The runs have a frozen core, and on our test molecules r²SCAN's 2p shifts of Al, Si, P and S were on average 6 to 7% larger than all-electron PySCF's, by up to 0.6 eV, and some metals' were off by as large a share or more. A small shift whose initial- and final-state parts nearly cancel can be off by a larger one. A member with unlike atoms of an element gives the sort that its note names. Unless the quantity names an element, that atom can be of another element from one member to the next, as the one that binds comes first. Outside metals each face has its own zero, its vacuum level, so a change of binding energy between faces includes that of their potentials, and spectra wouldn't show it as it stands. Members can differ in their site and coverage, and their own records have the known errors."], "members": [{"member": "hydroxylated α-Al₂O₃(0001), with 15.3 bridging OH per nm²", "note": "2p3/2 of Si in SiMe3(NC4H8) (which has no bond to the surface), bonded to N and 3 C; its sort is unchecked against measurements", "r²SCAN": 105.08, "HSE06": 105.1, "PBEsol": 105.06}, {"member": "hydroxylated monoclinic HfO₂(-111), with 2.3 terminal OH and 2.3 bridging OH per nm²", "note": "2p3/2 of Si in SiMe3(NC4H8), bonded to N and 3 C; its sort is unchecked against measurements", "r²SCAN": 105.91, "HSE06": 105.95, "PBEsol": 105.87}, {"member": "amorphous SiO₂ with 4.1 OH per nm²", "note": "2p3/2 of Si in SiMe3(NC4H8) (which has no bond to the surface), bonded to N and 3 C; its sort is unchecked against measurements", "r²SCAN": 106.37, "HSE06": 106.4, "PBEsol": 106.34}, {"member": "α-cristobalite SiO₂(101) with 4.9 single silanols per nm²", "note": "2p3/2 of Si in SiMe3(NC4H8) (which has no bond to the surface), bonded to N and 3 C; its sort is unchecked against measurements", "r²SCAN": 106.05, "HSE06": 106.06, "PBEsol": 106.01}], "agreement": {"margin": 0.1, "all methods": {"on_each_member's_sign": {"agree": 4, "disagree": 0}, "on_each_pair's_order": {"agree": 6, "disagree": 0}}, "HSE06 against r²SCAN": {"on_each_member's_sign": {"agree": 4, "disagree": 0}, "on_each_pair's_order": {"agree": 6, "disagree": 0}, "mean_difference": 0.025, "mean_absolute_difference_as_percent_of_the_mean_size": 0.0, "mean_absolute_difference_in_changes_between_members_as_percent_of_their_mean_size": 2.5}, "PBEsol against r²SCAN": {"on_each_member's_sign": {"agree": 4, "disagree": 0}, "on_each_pair's_order": {"agree": 6, "disagree": 0}, "mean_difference": -0.0325, "mean_absolute_difference_as_percent_of_the_mean_size": 0.0, "mean_absolute_difference_in_changes_between_members_as_percent_of_their_mean_size": 1.7}}}, {"quantity": "N 1s binding energy from the clean face's vacuum level, in eV", "methods_and_checks": ["Plane-wave PAW DFT in VASP 6.6.1, as the difference of total energies with and without a core hole, corrected on a surface for the hole's periodic images. Each functional takes the same structure, which r²SCAN+rVV10 in our DFT code relaxed, mostly from a learned potential's proposal. Each element's binding energies are tied to one measured line, so the functionals' agreement on their size shows little, and it's their changes between members that test them. The runs have a frozen core, and on our test molecules r²SCAN's 2p shifts of Al, Si, P and S were on average 6 to 7% larger than all-electron PySCF's, by up to 0.6 eV, and some metals' were off by as large a share or more. A small shift whose initial- and final-state parts nearly cancel can be off by a larger one. A member with unlike atoms of an element gives the sort that its note names. Unless the quantity names an element, that atom can be of another element from one member to the next, as the one that binds comes first. Outside metals each face has its own zero, its vacuum level, so a change of binding energy between faces includes that of their potentials, and spectra wouldn't show it as it stands. Members can differ in their site and coverage, and their own records have the known errors."], "members": [{"member": "hydroxylated α-Al₂O₃(0001), with 15.3 bridging OH per nm²", "note": "1s of N in SiMe3(NC4H8) (which has no bond to the surface), bonded to 2 C and Si; its sort is unchecked against measurements", "r²SCAN": 402.78, "HSE06": 402.83, "PBEsol": 402.93}, {"member": "hydroxylated monoclinic HfO₂(-111), with 2.3 terminal OH and 2.3 bridging OH per nm²", "note": "1s of N in SiMe3(NC4H8), bonded to 2 C and Si, and to Hf of the surface; its sort is unchecked against measurements", "r²SCAN": 403.92, "HSE06": 404.02, "PBEsol": 404.04}, {"member": "amorphous SiO₂ with 4.1 OH per nm²", "note": "1s of N in SiMe3(NC4H8) (which has no bond to the surface), bonded to 2 C and Si; its sort is unchecked against measurements", "r²SCAN": 404.23, "HSE06": 404.3, "PBEsol": 404.37}, {"member": "α-cristobalite SiO₂(101) with 4.9 single silanols per nm²", "note": "1s of N in SiMe3(NC4H8) (which has no bond to the surface), bonded to 2 C and Si; its sort is unchecked against measurements", "r²SCAN": 404.11, "HSE06": 404.16, "PBEsol": 404.25}], "agreement": {"margin": 0.1, "all methods": {"on_each_member's_sign": {"agree": 4, "disagree": 0}, "on_each_pair's_order": {"agree": 6, "disagree": 0}}, "HSE06 against r²SCAN": {"on_each_member's_sign": {"agree": 4, "disagree": 0}, "on_each_pair's_order": {"agree": 6, "disagree": 0}, "mean_difference": 0.0675, "mean_absolute_difference_as_percent_of_the_mean_size": 0.0, "mean_absolute_difference_in_changes_between_members_as_percent_of_their_mean_size": 3.7}, "PBEsol against r²SCAN": {"on_each_member's_sign": {"agree": 4, "disagree": 0}, "on_each_pair's_order": {"agree": 6, "disagree": 0}, "mean_difference": 0.138, "mean_absolute_difference_as_percent_of_the_mean_size": 0.0, "mean_absolute_difference_in_changes_between_members_as_percent_of_their_mean_size": 2.0}}}, {"quantity": "C 1s binding energy from the clean face's vacuum level, in eV", "methods_and_checks": ["Plane-wave PAW DFT in VASP 6.6.1, as the difference of total energies with and without a core hole, corrected on a surface for the hole's periodic images. Each functional takes the same structure, which r²SCAN+rVV10 in our DFT code relaxed, mostly from a learned potential's proposal. Each element's binding energies are tied to one measured line, so the functionals' agreement on their size shows little, and it's their changes between members that test them. The runs have a frozen core, and on our test molecules r²SCAN's 2p shifts of Al, Si, P and S were on average 6 to 7% larger than all-electron PySCF's, by up to 0.6 eV, and some metals' were off by as large a share or more. A small shift whose initial- and final-state parts nearly cancel can be off by a larger one. A member with unlike atoms of an element gives the sort that its note names. Unless the quantity names an element, that atom can be of another element from one member to the next, as the one that binds comes first. Outside metals each face has its own zero, its vacuum level, so a change of binding energy between faces includes that of their potentials, and spectra wouldn't show it as it stands. Members can differ in their site and coverage, and their own records have the known errors."], "members": [{"member": "hydroxylated α-Al₂O₃(0001), with 15.3 bridging OH per nm²", "note": "1s of C in SiMe3(NC4H8) (which has no bond to the surface), bonded to 2 H, N and C; its sort is unchecked against measurements", "r²SCAN": 290.13, "HSE06": 290.17, "PBEsol": 290.13}, {"member": "hydroxylated monoclinic HfO₂(-111), with 2.3 terminal OH and 2.3 bridging OH per nm²", "note": "1s of C in SiMe3(NC4H8), bonded to 2 H, N and C; its sort is unchecked against measurements", "r²SCAN": 290.66, "HSE06": 290.72, "PBEsol": 290.64}, {"member": "amorphous SiO₂ with 4.1 OH per nm²", "note": "1s of C in SiMe3(NC4H8) (which has no bond to the surface), bonded to 2 H, N and C; its sort is unchecked against measurements", "r²SCAN": 291.07, "HSE06": 291.12, "PBEsol": 291.05}, {"member": "α-cristobalite SiO₂(101) with 4.9 single silanols per nm²", "note": "1s of C in SiMe3(NC4H8) (which has no bond to the surface), bonded to 3 H and Si; its sort is unchecked against measurements", "r²SCAN": 289.62, "HSE06": 289.64, "PBEsol": 289.62}]}]}